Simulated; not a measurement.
{"formula": "BaCaMgSb2", "space_group": "Cmc2_1", "property": "Pockels effect", "method": {"name": "r²SCAN perturbation theory for χ⁽²⁾, the Raman tensors and the Born charges, and r²SCAN+rVV10 finite displacements for the vibrations at Γ, in a clamped cell at 0 K and at low optical frequency", "program": "The DFT code, with our own scripts for combining those by Veithen, Gonze and Ghosez's formula", "known_error": "In our tests on three crystals whose gaps in r²SCAN are under 1.5 eV, CdSe's r was 0.9 times the measured one, GaAs's 1.4 times, and CuCl's had the wrong sign."}, "notes": ["r is in Voigt's notation, with x, y and z along a, b and c. Symmetry gives the entries that aren't listed, and all change sign in the inverted crystal.", "Each largest value is over all polarisations of the light and directions of the field. The field's sense, which isn't given, is the one that makes r positive, and its parts' signs follow that.", "A field E changes the refractive index n by −n³rE/2.", "The values leave out spin–orbit coupling.", "The remaining notes are on the crystal's structure and ground state.", "Without spin–orbit coupling, a narrow gap in r²SCAN+rVV10 of a compound of Sb, Te, Hg or Tl can be too wide as well as too narrow."], "structure": {"cell": {"a": 4.768, "b": 18.712, "c": 7.408}, "sites": [["Ba", "4a", 0, 0.1978, 0], ["Ca", "4a", 0, 0.0208, 0.2875], ["Mg", "4a", 0, 0.4068, 0.117], ["Sb", "4a", 0, 0.1643, 0.5167], ["Sb", "4a", 0, 0.4425, 0.5036]], "relaxed_in": "r²SCAN+rVV10", "starting_structure": "a guess, made by putting other elements into another crystal's structure, and relaxing or resizing it with learned potentials"}, "values": {"largest_r_pm_per_V": 3.23, "largest_n3r_pm_per_V": 86.9, "largest_n3r_over_the_permittivity_along_the_field_pm_per_V": 4.94, "of_the_largest_r": {"light_polarised": "along c", "field": "along c", "electrons_part_pm_per_V": 1.61, "ions_part_pm_per_V": 1.62, "clamped_permittivity_along_the_field": 17.6, "vibrations_that_give_most": [{"frequency_cm-1": 143, "part_pm_per_V": 1.05, "kinetic_energy": "64% on Ca, 21% on Sb and 12% on Mg"}, {"frequency_cm-1": 183, "part_pm_per_V": 0.64, "kinetic_energy": "75% on Mg, 15% on Sb and 10% on Ca"}, {"frequency_cm-1": 83, "part_pm_per_V": -0.63, "kinetic_energy": "83% on Sb"}]}, "r_pm_per_V": {"r33": 3.23, "r51": 0.71, "r13": 0.33, "r42": -0.12, "r23": -0.07}, "electrons_parts_pm_per_V": {"r33": 1.61, "r51": 0.61, "r13": 0.59, "r42": 0.18, "r23": 0.18}, "ions_parts_pm_per_V": {"r33": 1.62, "r51": 0.1, "r13": -0.27, "r42": -0.31, "r23": -0.24}, "refractive_indices_for_light_polarised": {"along a": 3.04, "along b": 3.032, "along c": 2.995}}, "ground_state": {"method": "r²SCAN+rVV10", "program": "dft", "energy_above_hull_meV_per_atom": 0, "magnetic_order": "none"}, "notes_on_the_results": {"notes": ["The electrons' response keeps r²SCAN's own gap, which is about 0.6 eV on its k-mesh, though a mesh can miss the band edges. The cell is clamped, as above its acoustic resonances, so the part that a piezoelectric strain adds is left out.", "The product n³r is largest for about the same light and field as r.", "The ratio of n³r to the clamped permittivity along the field is largest for about the same light and field as r."]}, "run_times": {"this_property": ["r²SCAN DFPT Raman tensors and χ⁽²⁾ with their ground state (10 atoms, 75 k-points, 700-point k-mesh for the density and further k-points of its own for the field's response): 10 min on 16 vCPUs (Intel Xeon).", "r²SCAN+rVV10 finite-difference Γ-point phonons with their ground state (10 atoms, 80 k-points): 1.7 min on 16 vCPUs (AMD EPYC).", "r²SCAN DFPT permittivity and Born charges with their ground state (10 atoms, 80 k-points, 270-point k-mesh for the density and further k-points of its own for the field's response): 1.8 min on 16 vCPUs (AMD EPYC).", "Together these used 3.7 vCPU-hours."]}}